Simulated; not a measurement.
{"formula": "C6H6B2O4F2", "space_group": "P-1", "property": "relaxed structure and formation energy", "method": {"name": "r²SCAN+rVV10", "program": "dft", "known_error": "On molecular and organic crystals with hydrogen in our tests, none with a Hubbard U, it put 14 formation energies 0.1 eV per atom below their measured enthalpies, and made volumes 5% too small, on average. Its competing phases and elements may have used any of our builds. Put on one zero, their energies agreed within 0.13 meV per atom in nine of ten, but about one magnetic run in fifty ended in another state."}, "notes": ["The hull is built from a list of measured and predicted phases of these elements, in the same method. Most of those were relaxed by a learned potential and then loosely by DFT, which in a few left the potential's cell as it was.", "The formation energy leaves out zero-point energy, which matters with so much hydrogen.", "The cohesive energy is relative to free atoms, and not to free molecules.", "An organic compound can lie far above the hull and still keep, since its bonds change only over high barriers.", "A label such as C1 counts that element's sites, in the structure's order.", "The formation energy is relative to graphite, H₂ molecules, α-rhombohedral B, O₂ molecules and F₂ molecules.", "Our list of phases has no other structure of this formula, so none was compared.", "In a crystal of molecules, the gap in r²SCAN+rVV10 was typically 35 to 45% narrower than by G₀W₀ in our tests."], "structure": {"cell": {"a": 4.922, "b": 5.106, "c": 7.377, "alpha": 72.89, "beta": 85.21, "gamma": 87.7}, "sites": [["C", "2i", 0.0114, 0.1354, 0.1437], ["C", "2i", 0.1925, 0.0468, 0.8539], ["C", "2i", 0.2086, 0.1804, 0.9902], ["H", "2i", 0.2451, 0.5095, 0.4034], ["H", "2i", 0.3678, 0.7355, 0.6122], ["H", "2i", 0.3752, 0.3191, 0.9764], ["B", "2i", 0.0265, 0.2867, 0.2992], ["O", "2i", 0.1928, 0.6878, 0.5794], ["O", "2i", 0.2664, 0.4005, 0.3131], ["F", "2i", 0.3893, 0.0988, 0.7084]], "relaxed_in": "r²SCAN+rVV10", "before_relaxation": {"source": "a measured one from the Crystallography Open Database", "space_group": "P-1", "cell": {"a": 4.984, "b": 5.257, "c": 7.423, "alpha": 74.67, "beta": 84.64, "gamma": 89}, "sites": [["C", "2i", 0.0098, 0.1368, 0.1421], ["C", "2i", 0.1914, 0.0433, 0.8563], ["C", "2i", 0.2059, 0.1792, 0.9906], ["H", "2i", 0.2365, 0.506, 0.3775], ["H", "2i", 0.3344, 0.7325, 0.6193], ["H", "2i", 0.3489, 0.301, 0.9798], ["B", "2i", 0.0225, 0.2903, 0.2964], ["O", "2i", 0.1943, 0.681, 0.5844], ["O", "2i", 0.2615, 0.4001, 0.3104], ["F", "2i", 0.3885, 0.0926, 0.7109]]}}, "values": {"formation_energy_eV_per_atom": -0.951, "energy_above_hull_meV_per_atom": 270, "cohesive_energy_eV_per_atom": 5.25, "band_gap_eV": 3.05, "gap_is_direct": true, "least_direct_gap_eV": 3.05, "density_g_per_cm3": 1.9, "volume_Å3_per_atom": 8.83, "magnetic_order": "none", "dimensions_of_bonding": 0, "is_polar": false, "nearest_neighbours_Å": {"H–O": 0.97, "C–H": 1.08, "B–O": 1.36, "C–F": 1.36, "C–C": 1.38}, "neighbours": {"C1": "2 C at 1.39 and 1.40 Å (116° apart) and 1 B at 1.57 Å", "C2": "1 F at 1.36 Å and 2 C at 1.38 and 1.39 Å", "C3": "1 H at 1.08 Å and 2 C at 1.38 and 1.40 Å (C–C–C 120°)", "H1 and H2": "1 O at 0.97 to 0.98 Å, facing 1 O at 1.79 to 1.97 Å (O–H···O 145 to 176°)", "H3": "1 C at 1.08 Å", "B": "2 O at 1.36 and 1.37 Å (118° apart) and 1 C at 1.57 Å", "O1 and O2": "1 H at 0.97 to 0.98 Å and 1 B at 1.36 to 1.37 Å", "F": "1 C at 1.36 Å"}, "lowest_mixture_of_other_formulas": [{"formula": "H2BOF3·H2O", "space_group": "P2_1/c", "share_of_atoms": 0.333, "formation_energy_eV_per_atom": -1.934, "structure_is_from": "the Materials Project"}, {"formula": "C", "share_of_atoms": 0.275}, {"formula": "HBO2", "space_group": "P2_1/c", "share_of_atoms": 0.267, "formation_energy_eV_per_atom": -2.038, "structure_is_from": "the Materials Project"}, {"formula": "CH4", "space_group": "I-43m", "share_of_atoms": 0.125, "formation_energy_eV_per_atom": -0.258, "structure_is_from": "the Materials Project"}], "energy_above_that_mixture_meV_per_atom": 270}, "measured": ["Measured at 100 K: a = 4.984 Å, b = 5.257 Å, c = 7.423 Å, α = 74.67°, β = 84.64° and γ = 89.00° (Durka et al., Crystal Growth & Design, 2012; COD 4506380). The relaxed volume is 5.5% smaller. In the measured cell, the relaxed fractional coordinates put every atom but H within 0.05 Å of its measured place, and every H within 0.21 Å. A measured place of H is often rough, above all where it was found with X-rays, which hardly see H and put it too near the atom that it is bonded to.", "Measured: volume 9.34 Å³/atom (100 K, diffraction)."], "notes_on_the_results": {"notes": ["DFT reaches this structure both by itself and after a learned potential has taken the relaxation's first steps. No distortion of lower symmetry was looked for, except any that an order of spins or orbitals brings, so the crystal may be unstable against one.", "Its volume ends 5% smaller than in the measured structure from which it began. The calculation leaves out thermal and zero-point expansion.", "The strongest bonds, judged by their lengths, form separate C₆H₆B₂O₄F₂ groups, and the shortest contact between those is H–O at 1.79 Å. Between atoms other than H it is O–O at 2.77 Å.", "No moments survive from a start with parallel spins.", "The band gap is direct, at the zone-boundary point k = (0.5, 0, 0). Here k is in the reciprocal axes of the conventional cell."]}, "run_times": {"relaxation_and_ground_state": ["r²SCAN+rVV10 single point, 2 runs (20 atoms, 60 k-points, spin-polarised): 7 s each on 16 vCPUs (AMD EPYC).", "r²SCAN+rVV10 relaxation, 4 runs (20 atoms): from 9 s (36 k-points, 6 steps) to 18 s (36 k-points, 10 steps) on 16 vCPUs (AMD EPYC), summing to 57 s.", "r²SCAN+rVV10 single point with band energies, 2 runs (20 atoms, 60 k-points): 5 s (bands at 30 k-points) and 9 s (bands at 180 k-points) on 16 vCPUs.", "Together these used 23 vCPU-minutes."]}}